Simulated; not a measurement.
{"material": "amorphous Zr₆₁Si₃₉ oxide", "nominal_atomic_percent": {"O": 66.67, "Si": 13.0, "Zr": 20.33}, "how_its_cells_were_made": "The learned potential PET-MAD-S 1.6 cooled 6 melts of about 100 atoms (starting temperature 4000 K) at 87 to 89 K/ps, with its pressure corrected to DFT's, to 45% of their starting temperature, and then to 300 K in a few ps. VASP, in r²SCAN+rVV10 without spin, then relaxed each glass's atoms and volume at 0 K. Springs kept the hot anions from pairing. So fast a quench leaves more disorder than a real glass has, and the composition may really crystallise or unmix.", "cells": 6, "density": {"method": "The volume that VASP's r²SCAN+rVV10 gave after the learned potential's quench.", "known_error": "It was 4% from the measured density (root mean square) in 45 oxide glasses and dense films.", "g_per_cm3": 4.21}, "thermal_conductivity": {"method": "Calculated by the harmonic theory of Allen and Feldman, in r²SCAN+rVV10 without spin, by our plane-wave PAW DFT code. That relaxed each cell's atoms again at its volume, to 0.003 eV/Å, and found its force constants by perturbation theory, at 500 eV and Γ. They were interpolated to 4×4×4 wavevectors, with the long-ranged forces of the Born charges. A mode's diffusivity sums its couplings to the others by the heat flux, and we gave that sum's delta function a Gaussian's standard deviation of 1.2 to 1.3 meV, which is four spacings of the lower half of the modes. The modes have Bose–Einstein statistics, and the structure is frozen at every temperature. Anharmonicity, the long free paths of sound waves, any electrons' heat and a film's interfaces are left out.", "known_error": "It usually reads low, and it failed its check on films. For about 55 bulk oxide glasses at room temperature, it gave a median 0.8 of the measured value, and 0.65 to 1.1 for eight in ten. About a quarter of those were measured as diffusivities, which we multiplied by our own heat capacities. For 19 oxide and nitride films the median was 0.8 too, but that range was 0.5 to 1.6, and it predicted the changes between one laboratory's films no better than assuming none. In–Zn and In–Ga–Zn oxides read 0.45 to 0.75, and no oxide of Hf or Zr could be checked. Other temperatures are nearly unchecked, and the cold values can be much lower still, as Si₃N₄'s was at 100 K.", "numerical_tests": "In tests on three to fourteen oxide cells each, other k-points, a higher cutoff or HSE06 moved the value at 300 K by under 2%. Twice the atoms moved Al₂O₃'s by 2%, and SiO₂'s by −1 ± 8%. VASP's force constants, with our own sum, agreed within 3% in two cells.", "cautions": ["Some of these results are doubtful; see the notes after them."], "at_300_k_w_per_m_k": 0.848, "its_standard_error_over_the_cells": 0.02, "by_cell_at_300_k_w_per_m_k": {"1": 0.836, "2": 0.913, "3": 0.882, "4": 0.839, "5": 0.821, "6": 0.796}, "thermal_diffusivity_at_300_k_mm2_per_s": 0.383, "by_temperature_w_per_m_k": {"100 K": 0.425, "150 K": 0.589, "200 K": 0.705, "250 K": 0.787, "300 K": 0.848, "400 K": 0.927, "500 K": 0.973, "600 K": 1.0}, "notes_on_the_results": {"cautions": ["In cells 2 and 6, some interpolated modes away from Γ are imaginary, and are left out."]}}, "minimum_thermal_conductivity": {"method": "Cahill and Pohl's formula, for comparison, with the speeds of sound from Voigt's averages of VASP's r²SCAN+rVV10 elastic constants. For those a learned potential proposed how the ions follow a strain.", "known_error": "For about 75 oxides and nitrides, the value at 300 K was a median 1.0 times the measured one, and 0.7 to 1.6 for eight in ten. Such cells' Young's moduli average about a fifth under the measured ones, so the speeds are probably a tenth low.", "longitudinal_and_transverse_speeds_km_per_s": [5.68, 3.08], "at_300_k_w_per_m_k": 1.0, "at_high_temperature_w_per_m_k": 1.2}, "thermodynamics": {"method": "Our harmonic sums over the same r²SCAN+rVV10 modes of our DFT code, at constant volume.", "known_error": "They weren't checked against measurements. They leave out anharmonicity, expansion, the glass transition and the configurational entropy.", "heat_capacity_j_per_g_k": {"100 K": 0.2, "150 K": 0.312, "200 K": 0.402, "250 K": 0.471, "300 K": 0.525, "400 K": 0.599, "500 K": 0.645, "600 K": 0.675}, "vibrational_entropy_at_300_k_j_per_k_and_mole_of_atoms": 17.1, "zero_point_energy_mev_per_atom": 82.0}, "vibrations": {"method": "Our sums over the same harmonic r²SCAN+rVV10 modes and Allen–Feldman diffusivities of our DFT code, with the cells pooled. A participation ratio is 1 where all atoms share a mode's energy equally.", "known_error": "They weren't checked against measurements. In four cells of various glasses, VASP's wavenumbers agreed within about 5 cm⁻¹ (root mean square). So small a cell describes the lowest band poorly, and overstates a localised mode's participation ratio.", "columns": ["per cent of the modes", "their mean diffusivity in mm²/s", "per cent of the conductivity at 300 K", "their mean participation ratio at Γ", "per cent of the infrared intensity at Γ, by the Born charges of every cell"], "by_wavenumber_per_cm": {"0 to 100": [6.2, 0.772, 17.9, 0.32, 0.7], "100 to 200": [15.9, 0.503, 28.9, 0.37, 3.7], "200 to 300": [16.1, 0.367, 19.9, 0.42, 9.4], "300 to 400": [14.0, 0.295, 12.5, 0.41, 15.0], "400 to 500": [12.8, 0.272, 9.0, 0.37, 15.6], "500 to 600": [10.3, 0.27, 6.1, 0.33, 11.7], "600 to 700": [5.5, 0.26, 2.6, 0.22, 6.9], "700 to 800": [4.4, 0.179, 1.1, 0.16, 6.2], "800 to 900": [4.3, 0.128, 0.6, 0.11, 8.2], "900 to 1000": [5.3, 0.161, 0.7, 0.13, 11.1], "1000 to 1100": [4.0, 0.233, 0.6, 0.1, 9.2], "1100 to 1200": [1.0, 0.182, 0.1, 0.05, 2.3], "1200 to 1300": [0.1, 0.112, 0.0, 0.02, 0.2]}}, "dielectric_response": {"method": "Perturbation theory in r²SCAN+rVV10 by our DFT code, on a shifted 2×2×2 mesh, with the ions' part from the harmonic modes at Γ. One soft mode can dominate that part in a cell, so these are medians over every cell.", "known_error": "These weren't themselves checked against measurements. In 356 oxide cells both constants were a median 2% above those of a method in VASP, whose static constant erred by about 25% against measured oxides. That one was 1.6 to 1.8 times too high for five of nine films with much La or Zr, and only 0.4 to 0.6 of the four highest measured constants, those of Nb₂O₅, SrTa₂O₆, LaLuO₃ and a bismuth borate.", "electronic_dielectric_constant": 3.59, "static_dielectric_constant": 14.0, "mean_born_charges_e": {"O": -2.2, "Si": 3.57, "Zr": 4.92}}, "run_times": ["r²SCAN+rVV10 relaxation, perturbation theory with a field and Allen–Feldman sums in our DFT code, 6 runs (99 to 102 atoms): 448 to 568 s each on 16 vCPUs (AMD EPYC)."]}